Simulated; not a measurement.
{"reaction": "SnCl3(hmds) → SnCl3 + hmds", "what": "Loss of hmds from (bis(trimethylsilyl)amido)trichlorotin as a radical, in the gas", "ligands": {"hmds": "bis(trimethylsilyl)amido"}, "about": "Each species is calculated as one uncharged molecule in vacuum, in its lowest form found, whatever its form in a real solid, liquid or vapour. Molecules are chosen to fill series, and some have never been made.", "series": ["Loss of hmds from MCl3(hmds) as a radical, in the gas", "Loss of X from SnCl3X as a radical, in the gas", "Loss of hmds from Sn(hmds)Z3 as a radical, in the gas"], "method": {"program": "The DFT code, in Gaussian basis sets, with all electrons and scalar relativity (X2C).", "structures": "Shapes, conformers and spins were searched with the learned potential OrbMol-v2. The lowest few of each spin were then relaxed in PBE0-D3(BJ), which also gave the harmonic vibrations. That used x2c-TZVPPall on C and H, and the energies' basis on other atoms.", "energies": "Single points on those structures, each with a search for lower electronic states, in x2c-TZVPPall (quadruple zeta from K on) with added diffuse functions, and with no counterpoise correction. Open shells are unrestricted, and so is a singlet where that lowers it. Each species has the spin that is lowest in ωB97M-V, which is the main method. ωB97M(2) is a double hybrid.", "CCSD(T)": "On restricted Hartree–Fock orbitals, in x2c-TZVPPall, plus MP2's change on going to x2c-QZVPPall with added diffuse functions. Hf to Hg instead have cc-pwCVTZ-PP and cc-pwCVQZ-PP, with core potentials. The valence is correlated, with any shells just under it, and the rest is frozen. It isn't extrapolated to a complete basis.", "thermal_terms": "An ideal gas at 1 bar, of rigid rotors with PBE0-D3(BJ)'s unscaled harmonic vibrations. The entropy of modes under about 100 cm⁻¹ is damped by Grimme's formula. Only one conformer counts, so entropies and free energies of floppy molecules are rough. All the methods share these terms, and the spin–orbit shift.", "charges_and_bond_orders": "Intrinsic charges and spin populations come from the DFT code's own form of intrinsic atomic orbitals, and bond orders are Wiberg–Mayer indices in similar orbitals.", "spin_orbit_coupling": "Its shift is that of self-consistent two-component PBE0, in a triple-zeta basis with spin–orbit core potentials on heavy atoms. A light degenerate radical has its first-order lowering instead, and a free F, Cl or Br atom has its hydride's shift plus that lowering (an atom's from the DFT code's built-in PBE atom)."}, "check_against_measurements": "This reaction counts as unchecked, as the check had too few cases like it. On 36 measured main-group bond enthalpies (nearly all to H, halogens or alkyls, and none of them to Ga or In), ωB97M-V is off by a mean of 10 kJ/mol (3.1%), and passes the marks that were set beforehand.", "check_of_the_search": "Of 139 random reactions that were searched again, with 2.5 times the effort and other random starts, 0 of 263 species and 2 of 32 saddles came out over 4 kJ/mol lower. The largest fall in a barrier was 41 kJ/mol (13%). The reaction enthalpies moved by a mean of 0.1 kJ/mol (0.04%). That leaves out 1 whose repeat hadn't ended.", "products_less_reactants": {"enthalpy_at_298_K_kJ_per_mol": {"ωB97M-V": 330.4, "PBE0-D3(BJ)": 314.6, "r²SCAN-D4": 294.5, "ωB97M(2)": 342.3, "CCSD(T)": 341.2}, "agreement": "The 5 values agree on its sign. They span 48 kJ/mol, or 14% of ωB97M-V's.", "its_parts_kJ_per_mol": {"ωB97M-V electronic energy": 340.1, "spin–orbit shift": -0.2, "PBE0-D3(BJ) zero-point energy": -11.3, "heating to 298 K": 1.7}, "PBE0-D3(BJ)_entropy_at_298_K_J_per_mol_K": 219, "ωB97M-V_Gibbs_energy_at_1_bar_kJ_per_mol": {"298 K": 265, "500 K": 220, "700 K": 175}, "D3(BJ)_dispersion's_part_of_PBE0's_value_kJ_per_mol": 36.3}, "the_broken_bond_in_PBE0-D3(BJ)": {"ligand": "hmds", "distances_Å": {"Sn–N": 1.992}, "bond_order": 0.85, "relaxed_force_constant_N_per_m": 310, "ligand's_intrinsic_charge_e": -0.29, "ligand's_Bader_charge_e": -0.43, "electronic_energy_to_part_the_unrelaxed_fragments_kJ_per_mol": 339, "their_relaxation_afterwards_kJ_per_mol": {"the rest": -2, "the ligand": -14}}, "ceilings_on_the_rate": {"method": "A rough ceiling, as no path was searched: the equilibrium constant, times the rate at which the two products would rejoin if every collision of hard spheres 5 Å across did so, and at most kT/h. A barrier to rejoining, a change of spin or the need to line up makes the real rate lower, perhaps by powers of ten. It's the forward rate alone, in the high-pressure limit, so a small molecule at a reactor's pressure can be far slower, and a surface far faster. The rates aren't checked against measurements, and an error of 10 kJ/mol changes one 8-fold at 300 °C. The methods share their entropies, whose error can be tenfold too, and isn't in the spread.", "200 °C": {"log10_of_the_rate_per_s": {"ωB97M-V": -15.3, "PBE0-D3(BJ)": -13.6, "r²SCAN-D4": -11.4, "ωB97M(2)": -16.6, "CCSD(T)": -16.5}, "spread_across_methods_in_powers_of_ten": 5.3, "in_ωB97M-V": {"set_by": "the products' parting", "ΔH_kJ_per_mol": 329, "log10_of_the_prefactor_of_exp(−ΔH/RT)_per_s": 21.0}}, "300 °C": {"log10_of_the_rate_per_s": {"ωB97M-V": -9.0, "PBE0-D3(BJ)": -7.5, "r²SCAN-D4": -5.7, "ωB97M(2)": -10.1, "CCSD(T)": -10.0}, "spread_across_methods_in_powers_of_ten": 4.4, "in_ωB97M-V": {"set_by": "the products' parting", "ΔH_kJ_per_mol": 327, "log10_of_the_prefactor_of_exp(−ΔH/RT)_per_s": 20.9}}, "400 °C": {"log10_of_the_rate_per_s": {"ωB97M-V": -4.5, "PBE0-D3(BJ)": -3.3, "r²SCAN-D4": -1.7, "ωB97M(2)": -5.4, "CCSD(T)": -5.4}, "spread_across_methods_in_powers_of_ten": 3.7, "in_ωB97M-V": {"set_by": "the products' parting", "ΔH_kJ_per_mol": 326, "log10_of_the_prefactor_of_exp(−ΔH/RT)_per_s": 20.8}}}, "species": [{"species": "SnCl3(hmds)", "name": "(bis(trimethylsilyl)amido)trichlorotin", "formula": "C6H18Cl3NSi2Sn", "spin": "singlet", "starts_relaxed": {"by the learned potential": 32, "by DFT, until clearly higher": 1}, "in_PBE0-D3(BJ)": {"bonds_to_the_centre": [{"ligand": "Cl", "count": 3, "distances_Å": {"Sn–Cl": 2.312}, "bond_order": 0.82, "relaxed_force_constant_N_per_m": 227, "ligand's_intrinsic_charge_e": -0.35}, {"ligand": "hmds", "count": 1, "distances_Å": {"Sn–N": 1.992}, "bond_order": 0.85, "relaxed_force_constant_N_per_m": 310, "ligand's_intrinsic_charge_e": -0.29}], "angles_degrees": {"Cl–Sn–Cl": [104, 108], "Cl–Sn–N": [112, 113, 114]}, "centre's_charge_e": {"intrinsic": 1.35, "Bader": 2.1}, "dipole_moment_D": 3.5, "highest_filled_level_eV": -7.56, "orbital_gap_eV": 5.28, "zero_point_energy_kJ_per_mol": 612.0, "entropy_at_298_K_J_per_mol_K": 658, "strongest_harmonic_infrared_bands_[cm⁻¹,km/mol]": [[381, 125], [865, 141], [895, 462], [925, 521], [1277, 152]], "atoms_Å": "Sn 0.000 0.000 0.000; Cl -2.127 -0.843 -0.336; Cl -0.043 2.072 -1.015; Cl 0.121 0.324 2.289; C 3.127 1.104 0.295; Si 3.105 -0.693 -0.227; C 4.263 -0.834 -1.688; C 3.697 -1.736 1.206; N 1.465 -1.173 -0.670; Si 1.028 -2.754 -1.323; C -0.054 -2.532 -2.828; C 2.552 -3.694 -1.865; C 0.168 -3.760 -0.003; H 2.496 1.335 1.156; H 2.859 1.776 -0.521; H 4.154 1.336 0.589; H 4.570 -1.856 -1.900; H 5.165 -0.254 -1.474; H 3.807 -0.416 -2.588; H 3.679 -2.803 0.976; H 3.058 -1.571 2.077; H 4.720 -1.472 1.483; H -0.296 -3.507 -3.260; H 0.471 -1.949 -3.588; H -0.996 -2.030 -2.603; H 3.301 -3.809 -1.081; H 3.025 -3.243 -2.738; H 2.221 -4.697 -2.150; H -0.096 -4.748 -0.387; H -0.751 -3.288 0.348; H 0.828 -3.898 0.858"}}, {"species": "SnCl3", "name": "tin trichloride", "formula": "Cl3Sn", "spin": "doublet", "⟨S²⟩_in_ωB97M-V": 0.755, "starts_relaxed": {"by the learned potential": 16, "by DFT, until clearly higher": 3}, "in_PBE0-D3(BJ)": {"bonds_to_the_centre": [{"ligand": "Cl", "count": 3, "distances_Å": {"Sn–Cl": 2.331}, "bond_order": 0.89, "relaxed_force_constant_N_per_m": 207, "ligand's_intrinsic_charge_e": -0.33}], "angles_degrees": {"Cl–Sn–Cl": [108]}, "centre's_charge_e": {"intrinsic": 1.0, "Bader": 1.58}, "centre's_intrinsic_spin_population": 0.59, "dipole_moment_D": 1.97, "highest_filled_level_eV": -7.72, "orbital_gap_eV": 2.65, "zero_point_energy_kJ_per_mol": 8.3, "entropy_at_298_K_J_per_mol_K": 348, "strongest_harmonic_infrared_bands_[cm⁻¹,km/mol]": [[118, 6], [345, 10], [366, 146]], "atoms_Å": "Sn 0.000 0.000 0.000; Cl -1.473 1.237 1.317; Cl 0.089 1.012 -2.099; Cl 2.119 0.175 0.958"}}, {"species": "hmds", "name": "bis(trimethylsilyl)aminyl radical", "formula": "C6H18NSi2", "smiles": "C[Si](C)(C)[N][Si](C)(C)C", "spin": "doublet", "⟨S²⟩_in_ωB97M-V": 0.754}], "run_times": ["search over shapes, conformers and spins, with the learned potential OrbMol-v2, 3 runs (4 to 31 atoms): 23 to 310 s each on 4 vCPUs (AMD EPYC, Intel Xeon).", "PBE0-D3(BJ) relaxations and vibrations, in the DFT code (31 atoms): 609 s on 16 vCPUs (AMD EPYC).", "single points in four functionals, with PBE0's charges and bond orders, in the DFT code (31 atoms): 225 s on 16 vCPUs (AMD EPYC).", "PBE0-D3(BJ) relaxations and vibrations, in the DFT code (4 atoms): 277 s on 4 vCPUs (AMD EPYC).", "single points in four functionals, with PBE0's charges and bond orders, in the DFT code (4 atoms): 46 s on 4 vCPUs (AMD EPYC).", "PBE0-D3(BJ) relaxations and vibrations, in the DFT code (27 atoms): 251 s on 8 vCPUs (AMD EPYC).", "single points in four functionals, with PBE0's charges and bond orders, in the DFT code (27 atoms): 218 s on 8 vCPUs (AMD EPYC).", "PBE0 single points without and with spin–orbit coupling, in the DFT code (31 atoms): 34 s on 16 vCPUs (AMD EPYC).", "CCSD(T) in a triple-zeta basis, and MP2 in a quadruple-zeta one, in the DFT code, 2 runs (27 to 31 atoms): 56 to 80 s each on one H200.", "PBE0 single points without and with spin–orbit coupling, in the DFT code (4 atoms): 43 s on 4 vCPUs (AMD EPYC).", "CCSD(T) in a triple-zeta basis, and MP2 in a quadruple-zeta one, in the DFT code (4 atoms): 57 s on 8 vCPUs (AMD EPYC).", "PBE0 single points without and with spin–orbit coupling, in the DFT code (27 atoms): 136 s on 8 vCPUs (AMD EPYC).", "PBE0-D3(BJ) single points of the two unrelaxed fragments, in the DFT code (27 atoms): 23 s on 8 vCPUs (AMD EPYC)."]}